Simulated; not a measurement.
{"title": "F₂ breaking its F–F bond, on bare Si₀.₅Ge₀.₅(100), with buckled dimers (p(2×2))", "sort": "an etchant's dissociation", "process": "chemical etching, by neutral molecules or atoms in a vacuum, with no ions, light or solvent", "equation": "the surface + F₂(g) → F (on 1 Ge) + F (on 1 Si)", "notation": "A star marks an atom that is bound to the rest of the solid, a dot a dangling bond, and (g) one molecule or atom in the gas.", "surface": "bare Si₀.₅Ge₀.₅(100), with buckled dimers (p(2×2)).", "molecules": ["F₂, fluorine"], "series": [{"series": "A molecule breaks one of its bonds on a bare surface (the surface: bare Si₀.₅Ge₀.₅(100), with buckled dimers (p(2×2)))", "what_changes": "the etchant", "here": "F₂"}, {"series": "A molecule breaks one of its bonds on a bare surface (the etchant: F₂)", "what_changes": "the surface and its site", "here": "bare Si₀.₅Ge₀.₅(100), with buckled dimers (p(2×2))"}], "method": {"slab": "The slab was cut from the bulk crystal, with 7 atomic layers and an H-capped back. The lowest 2 layers and their H are held. For this record DFT relaxed all but the 32 held atoms of the slab's 72 (Ge₂₈Si₂₈H₁₆), in a periodic cell of 11.07 by 11.07 Å at 90° (1.22 nm²) that is 25 Å high. The cell's sides and the held atoms' places were set beforehand, with our DFT code, another plane-wave PAW code.", "dft": "Plane-wave PAW DFT in VASP 6.6.1, with a cutoff of 500 eV, a 2×2 mesh of k-points shifted from Γ by 0.5 and 0.5 of a step, Gaussian smearing of 0.01 eV and a dipole correction. Each gas is one molecule in a box, at the same cutoff. The PAW datasets are VASP's F_GW_new, Ge_GW, Ge_d, H_GW and Si, whose projectors are applied in real space on slabs. Of an element's two, the one with the d shell as valence is for its atoms in the bonds that the search named, those that leave, those bound to N, O or F before the step, and a gas's. Structures were converged on r²SCAN+rVV10's own forces, to 0.03 eV/Å unless a doubt says otherwise, by our optimiser, in which a learned potential only chooses the next point. Each energy is then a single point from a fresh start, with its total moment held at a whole number. Where a closed shell on a slab had orbitals that polarise easily, or a narrow gap, a start with opposed moments was tried too, and a triplet if that won, if the gap was narrow or, in r²SCAN+rVV10, if one atom had filled and empty levels close together. A molecule with a small gap was tried at other total moments. Other methods began from r²SCAN+rVV10's moments, and on a slab kept an open shell's total. The lowest state is given, and that search can miss a lower one. The values in HSE06-D3(BJ), rev-vdW-DF2 and RPBE are such single points on r²SCAN+rVV10's structures, and not those methods' own minima or saddles. RPBE has no dispersion term, so can put a state that dispersion binds, as it does a large adsorbed molecule, far too high. Short launches in RPBE start each run, seed its spins, and print the charges of r²SCAN+rVV10's orbitals, which they then hold still. Their energies and forces, of which VASP can warn, aren't used. HSE06's exact exchange is on VASP's coarser grid (PRECFOCK = Fast), which by an estimate puts about 1% of such cases off by 0.02 to 0.05 eV, or over 10% of a small value.", "search": "Paths were searched with the potential PET-MAD (PET-MAD-S 1.6, learned from r²SCAN without spin), with D3(BJ) added. From 16 choices of reacting atoms it relaxed 80 poses with the bonds half made, tried to climb from 16 of them to saddles, and drove the bonds from 10 other starts, and found 10 paths, repeats included. The choices were of these sorts: with only F drawn to Ge; with only F drawn to Si; with F drawn to Si and F to Ge; with F drawn to Ge and F to Si; with F drawn to Ge and F to Ge. One of the lowest paths was then tried in DFT. A lower path, or another reaction altogether, may exist. Any barrier between the gas and the path's start wasn't searched for in DFT. Beside those counts, a second search from 40 new starts, with another learned potential, offered DFT no further path. The lowest product was sought from poses of the whole gas, and then by 213 relaxations in another learned potential, with the fragments set down at random sites or as in like cases' products. DFT relaxed 4 of the forms that those searches gave. The times that are listed leave out those searches' runs on the potentials.", "zero_point_terms": "They are harmonic, from the vibrations of 6 atoms at and around the reacting bonds, with all the others held. DFT's are from central differences of 0.03 Å, which soften the turning of an X–H, so that a free H₂'s or HF's reads up to about 200i cm⁻¹. "}, "known_errors": ["This sort of step hasn't been checked against measurements. Where 17 saddles from the same search were set against experiments, mostly for small molecules on silicon and metals, r²SCAN+rVV10's energy from the gas was off by 0.38 eV on average (70% of their mean size), and too low in 16. These checks, and any counts of repeated searches, are from calculations in our DFT code, another code. The quickest 26 of 28 steps that were searched afresh in both codes had the same sort of outcome, though in one a search found only a part of the path. Their r²SCAN+rVV10 barriers and other energies differed by a mean 0.018 eV (under 2%), and by at most 0.05 eV but for two reaction energies (0.13 and 0.28 eV), whose searches probably found different products. The other 2 weren't compared.", "In a random 44 steps with a whole barrier, a harder search from another seed moved that by a mean 0.04 eV (3%), and lowered no highest saddle by over 0.05 eV, but in two it found only a barrier 0.3 or 0.5 eV (5 or 48%) higher. Of eight with a partial or stray path, it lowered one by 1.05 eV (75% of those barriers' mean). Of 11 with no barrier, it gave a saddle in one. ", "Energies are electronic ones, extrapolated to no smearing, with no zero-point, thermal or entropy terms and no spin–orbit coupling. They hold for this slab and coverage, and the slab's size wasn't varied for this case."], "doubts": ["The alloy is one random arrangement, with each layer half Ge and every dimer Si–Ge, whereas Ge gathers at a real face.", "Some of these results are doubtful; see the notes after them."], "reacting_bonds": {"mechanism_searched": "One F–F bond parts. The halves were drawn towards open atoms of the surface, but are free to end anywhere, or to part further.", "site_and_mechanism": "with only F drawn to Si", "bonds_to_break": ["F73–F74"], "pairs_that_the_search_drew_together": ["Si55–F73"]}, "outcome": "No barrier was found along this path. DFT followed it downhill to the reacted state. It starts 1.89 eV below the reactants apart, with the gas's nearest atom 1.7 Å from one of the surface's. The lowest product found is 2 F (each on 1 Si).", "values": [{"quantity": "barrier from the path's start to its end", "definition": "No saddle was found, in r²SCAN+rVV10. The other methods didn't test that.", "eV": {"r²SCAN+rVV10": 0.0}}, {"quantity": "reaction energy", "definition": "The energy of the path's end less that of the reactants apart. It's negative where the step releases energy. The product is the minimum in which this path ends, and may not be the lowest.", "eV": {"r²SCAN+rVV10": -8.33, "HSE06-D3(BJ)": -8.11, "rev-vdW-DF2": -7.53, "RPBE": -7.17}, "agreement": "The slab's 3 methods with dispersion agree on the sign, and span 0.80 eV, or 10% of r²SCAN+rVV10's value. RPBE, without dispersion, has the same sign as r²SCAN+rVV10.", "zero_point_term_to_add_eV": {"r²SCAN+rVV10": 0.07}}, {"quantity": "reaction energy to the lowest product found", "definition": "The energy of the same bond's splitting, to the lowest product of a separate search over sites and conformers, which a learned potential proposed and DFT relaxed. No path to that product was calculated. This case's series take this value. In it F73 is bonded to Si49; F74 is bonded to Si51.", "eV": {"r²SCAN+rVV10": -9.26, "HSE06-D3(BJ)": -9.01, "rev-vdW-DF2": -8.66, "RPBE": -8.27}, "agreement": "The slab's 3 methods with dispersion agree on the sign, and span 0.60 eV, or 6% of r²SCAN+rVV10's value. RPBE, without dispersion, has the same sign as r²SCAN+rVV10."}], "states": {"about": "All of these are r²SCAN+rVV10's, unless a key names another method. An atom's number is its place in the cell, and a bonded neighbour is any atom within about 1.3 times the sum of the covalent radii, which at a saddle can be a mere contact. Energies count from the surface before the step, with any arriving gas far away. An atom's moment is that within its Voronoi cell. A slab's gap and edges are those of the whole thin slab at its k-points, surface states and underside included, so they aren't the material's own. Those points omit Γ, so they can overstate even the slab's gap, and serve only to compare states. Where a molecule has no bound empty level, its LUMO is a state of its box. The dipole is the whole cell's, and is positive where its positive end is on top. Bader's charges are left out where their basins were doubtful, and on a slab with covalent bonds between like atoms, where their signs can mislead. Hirshfeld's are on another scale, and are usually several times smaller. ", "in_order": [{"state": "the surface before the step", "is": "a minimum", "bonded_neighbours_Å": {"Si55": "Si47 2.32, Si48 2.33, Ge54 2.46"}, "hirshfeld_charges_e": {"Si55": 0.09}, "gap_eV": {"r²SCAN+rVV10": 0.57, "HSE06-D3(BJ)": 0.92}, "band_edges_from_the_vacuum_eV": {"r²SCAN+rVV10": {"highest_filled": -5.29, "lowest_empty": -4.72}, "HSE06-D3(BJ)": {"highest_filled": -5.42, "lowest_empty": -4.51}}, "dipole_e_Å": -0.19}, {"state": "the arriving gas", "is": "a molecule of F₂", "lengths_Å": {"F73–F74": 1.4}, "bonded_neighbours_Å": {"F73": "F74 1.40", "F74": "F73 1.40"}, "hirshfeld_charges_e": {"F73": 0.0, "F74": 0.0}, "homo_lumo_gap_eV": {"r²SCAN+rVV10": 4.66, "HSE06-D3(BJ)": 7.13}}, {"state": "the path's start", "is": "no minimum, but the point from which DFT's free relaxation began, as the potential's search placed it", "energy_eV": -1.89, "lengths_Å": {"F73–F74": 2.31, "Si55–F73": 1.71}}, {"state": "the path's end", "is": "a minimum", "energy_eV": -8.33, "lengths_Å": {"F73–F74": 3.76, "Si55–F73": 1.61}, "bonded_neighbours_Å": {"Si55": "F73 1.61, Si47 2.35, Si48 2.35, Ge54 2.47", "F73": "Si55 1.61", "F74": "Ge56 1.76"}, "hirshfeld_charges_e": {"Si55": 0.18, "F73": -0.19, "F74": -0.26}, "moments_muB": {"cell": 0.0, "Si51": 0.61, "Ge54": -0.53}, "gap_eV": {"r²SCAN+rVV10": 0.64, "HSE06-D3(BJ)": 0.95}, "dipole_e_Å": -0.49, "other_bonds_since_the_reactants": "Ge56–F74 formed"}]}, "structures": {"about": "Positions in Å of the reacting groups and the atoms that hold them, with the vacuum along +z. The minima and saddles are r²SCAN+rVV10's. The slab is periodic in its plane, so two bonded atoms may be printed a cell apart.", "the path's start": "Si47 -1.30 9.52 14.43; Si48 1.40 12.25 14.35; Ge54 2.41 8.77 15.58; Si55 0.51 10.35 16.12; Ge56 3.17 13.33 15.70; F73 0.35 10.37 17.82; F74 0.68 12.19 19.20", "the path's end": "Si47 -1.37 9.53 13.97; Si48 1.39 12.35 13.83; Ge54 2.27 8.91 15.15; Si55 0.44 10.58 15.05; Ge56 3.29 13.18 15.08; F73 0.09 11.03 16.55; F74 2.83 13.59 16.73"}, "notes_on_the_results": {"doubts": ["The total spin changes between the reactants apart and the path's start. The crossing between the spin states wasn't calculated, and may lie higher or slow the step.", "The total spin changes between the path's start and the path's end. The crossing between the spin states wasn't calculated, and may lie higher or slow the step."]}, "run_times": ["search for the step's paths with the learned potential PET-MAD and D3(BJ) (74 atoms): 458 s on 16 vCPUs (AMD EPYC).", "starts for a second search with the learned potential PET-MAD and D3(BJ) (74 atoms): 294 s on 8 vCPUs (AMD EPYC).", "searches for saddles and their ends with a learned potential, and not DFT (74 atoms): 15 s on one shared H100.", "r²SCAN+rVV10 relaxation in VASP, with the learned potential PET-MAD choosing the steps (72 atoms): 555 s on 16 vCPUs (AMD EPYC).", "r²SCAN+rVV10 single point in VASP, after a rough start in RPBE, 10 runs (72 to 74 atoms): 925 to 24,313 s each on 32 vCPUs (AMD EPYC, Intel Xeon).", "r²SCAN+rVV10 relaxation of a molecule in VASP, with the learned potential PET-MAD choosing the steps (2 atoms): 123 s on 8 vCPUs (AMD EPYC).", "r²SCAN+rVV10 single point of a molecule in VASP, after a rough start in RPBE (2 atoms): 95 s on 8 vCPUs (AMD EPYC).", "r²SCAN+rVV10 search for saddles and their ends in VASP, with the learned potential PET-MAD choosing the steps, 2 runs (74 atoms): 4,604 to 26,487 s each on 32 vCPUs (AMD EPYC).", "r²SCAN+rVV10 relaxation in VASP, with the learned potential PET-MAD choosing the steps, 6 runs (74 to 76 atoms): 338 to 935 s each on 32 vCPUs (AMD EPYC, Intel Xeon).", "rev-vdW-DF2 single point in VASP, after a rough start in RPBE, 2 runs (72 to 74 atoms): 407 to 1,301 s each on 16 vCPUs (AMD EPYC).", "RPBE single point in VASP, after a rough start in RPBE, 2 runs (72 to 74 atoms): 420 to 589 s each on 16 vCPUs (AMD EPYC, Intel Xeon).", "HSE06-D3(BJ) single point in VASP, after a rough start in RPBE, 3 runs (72 to 74 atoms): 802 to 2,071 s each on 32 vCPUs (AMD EPYC, Intel Xeon).", "rev-vdW-DF2 single point of a molecule in VASP, after a rough start in RPBE (2 atoms): 82 s on 8 vCPUs (AMD EPYC).", "RPBE single point of a molecule in VASP, after a rough start in RPBE (2 atoms): 48 s on 8 vCPUs (AMD EPYC).", "HSE06-D3(BJ) single point of a molecule in VASP, after a rough start in RPBE (2 atoms): 30 s on 8 vCPUs (AMD EPYC).", "rev-vdW-DF2 single point in VASP, after a rough start in RPBE (74 atoms): 361 s on 32 vCPUs (AMD EPYC).", "RPBE single point in VASP, after a rough start in RPBE (74 atoms): 207 s on 32 vCPUs (Intel Xeon).", "r²SCAN+rVV10 force constants by finite differences in VASP, 2 runs (72 to 74 atoms): 2,692 to 5,022 s each on 32 vCPUs (AMD EPYC, Intel Xeon).", "r²SCAN+rVV10 force constants by finite differences in VASP (2 atoms): 323 s on 8 vCPUs (AMD EPYC)."]}